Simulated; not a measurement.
{"formula": "LiMnBO3", "space_group": "P-6", "property": "band gap and magnetic moments under pressure", "method": {"name": "r²SCAN+U (U = 1.7 eV on Mn), from cells of slightly less and more volume with the shape and atoms relaxed, at 0 K", "program": "dft", "known_error": "In our tests of r²SCAN on nine mostly stiff crystals without moments, the gap's dE/d ln V was on average 1.0 eV from the measured one and its dE/dP 7 meV per GPa, though a soft crystal's error per GPa can be many times that, and those tests say nothing of a magnet's slopes."}, "notes": ["The remaining notes are on the crystal's structure and ground state.", "In our tests on oxides of divalent Mn or Ni, the gap in r²SCAN with a U was mostly too narrow, by up to 1.8 eV.", "r²SCAN+U can choose the wrong magnetic order, or give one to a crystal that really has none."], "caution": "Some of these results are doubtful; see the notes after them.", "values": {"gap_slope_with_pressure_meV_per_GPa": 9.4, "gap_slope_with_log_volume_eV": -0.96, "least_direct_gap_slope_with_log_volume_eV": -0.96, "log_moment_slope_with_log_volume": 0.08, "hydrostatic_bulk_modulus_GPa": 101}, "structure": {"cell": {"a": 8.17, "c": 3.132}, "sites": [["Li", "3j", 0.3666, 0.049, 0], ["Mn", "3k", 0.0369, 0.6927, 0.5], ["B", "1a", 0, 0, 0], ["B", "1c", "1/3", "2/3", 0], ["B", "1f", "2/3", "1/3", 0.5], ["O", "3j", 0.0894, 0.8949, 0], ["O", "3j", 0.1388, 0.5833, 0], ["O", "3k", 0.4724, 0.2165, 0.5]], "relaxed_in": "r²SCAN+U (U = 1.7 eV on Mn)", "starting_structure": "a measured one from the Crystallography Open Database"}, "ground_state": {"method": "r²SCAN+U", "program": "dft", "energy_above_hull_meV_per_atom": 0, "band_gap_eV": 3.21, "magnetic_order": "antiferromagnetic"}, "notes_on_the_results": {"notes": ["With 2% less and more volume (steps of 0.02 in ln V), and the shape and atoms relaxed, in the same magnetic order, the pressure changes by +2.11 and −1.94 GPa, which is a bulk modulus of 101 GPa. Each 1% of volume changes a by 0.26% and c by 0.47%.", "The r²SCAN+U gap changes by +20 meV when squeezed and by −19 meV when stretched, so dE/d ln V is −0.96 eV and dE/dP is 9.4 meV per GPa.", "The gap stays direct, so the least direct gap has nearly the same slope.", "The integral of the spin density's size, which is 0.81 μB per atom, changes by −0.16% when squeezed and by +0.15% when stretched, so d ln m/d ln V is 0.08.", "A slope of under 1 eV in the volume is within the method's error, so even its sign is unsure."]}, "run_times": {"this_property": ["r²SCAN+U relaxation in a fixed cell, 7 runs (36 atoms, 120 k-points, spin-polarised): from 46 s (2 steps) to 1.7 min (5 steps) on 16 vCPUs (AMD EPYC), summing to 8.7 min.", "r²SCAN+U single point with band energies, 3 runs (36 atoms, 120 k-points, bands at 31 k-points, spin-polarised): 41 to 58 s each on 16 vCPUs (AMD EPYC), summing to 2.4 min.", "Together these used 3.0 vCPU-hours."]}}